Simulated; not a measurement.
{"step": "HCN* → CH* + N*", "face": "Pt(111)", "about": "Part of a network of reactions for the thermal atomic layer deposition of Pt on itself. The slab was cut from the crystal at rev-vdW-DF2's lattice (a = 3.954 Å), and is 6.8 Å thick, with its lowest 50% of atoms held. In rev-vdW-DF2's tests of this slab with Cl, CO and an adatom, a finer k-mesh than the energies' moved an energy of adsorption by up to 0.02 eV (1.5%), a wider cell (where the site was the same) by 0.03 eV (1.7%), and more held layers by 0.04 eV (2.7%), where the percentages are of those energies' mean size.", "method": "Plane-wave PAW DFT in our DFT code. rev-vdW-DF2 made the structures and vibrations, from starts that learned potentials proposed, and r²SCAN+rVV10, optB88-vdW and RPBE are single points on those structures. optB88-vdW is close kin to rev-vdW-DF2, so their agreement shows little, and RPBE has no dispersion, so it binds large fragments too weakly. A star marks what is adsorbed. Each fragment is alone in its cell on a clean face, where a film that grows is crowded and rough. Energies are electronic, with no zero-point energy unless they say so. The slab is Pt76, with its lowest 38 atoms held, in a cell of 1.29 nm² by 22.5 Å, with a dipole correction. Its k-mesh is 2×2 shifted for structures and 3×3 shifted for energies, which are extrapolated from a Gaussian smearing of 0.2 eV. Each energy had a search for lower electronic states. rev-vdW-DF2's also tested for a magnet, and the other methods have spin only where it found one. Wavenumbers are with the slab held still, so by the reduced mass the stretch of a bond to one of its atoms is too low, by up to about half where that atom is much the lighter. Reactants and products are each at their lowest found, and apart, from runs that aren't among those timed here. Free molecules and solids were relaxed in rev-vdW-DF2 too, in cells and meshes of their own, and each method has one cutoff for them and the slab. Atoms count as bonded within 1.22 times the sum of their covalent radii plus 0.1 Å, and hollows of different stacking aren't told apart.", "search": "The learned potential PET-MAD began 18 scans and 40 guesses with the bonds half made, and refined the lowest, which it also tried at 24 other places. Another learned potential climbed from 32 copies of the lowest tops. DFT tried 3 of the lowest paths, and a lower one may exist. Moves between sites and conformers are taken to be faster than the step. One calculator jumped between all these structures, which is the likely cause of any warning on its trajectory's energy.", "known_errors": ["Against 15 barriers of small molecules on Ru, Rh, Ir and NiAl, derived from measurements (three are those of functionals that match molecular beams, one of them RPBE), the mean absolute error was 0.41 eV (46% of the mean size) in rev-vdW-DF2, 0.50 (55%) in r²SCAN+rVV10, 0.35 (39%) in optB88-vdW and 0.16 (18%) in RPBE. On average rev-vdW-DF2 put the 7 from the gas 0.56 eV (77%) too low, the 5 splittings on the surface 0.29 eV (31%) too low and the 3 recombinations 0.28 eV (22%) too high. In rev-vdW-DF2, 29 differences between them of over 0.2 eV (0.87 on average) were 58% off, and 86% had the right sign. So rev-vdW-DF2 missed our pass mark (0.2 eV and 25%, with differences under 50% off and 85% right in sign). RPBE met it. Trends between faces are barely tested. No measured case had a halogen, a precursor or a large ligand, or was on Mo or a silicide.", "A random 162 steps were searched again on PET-MAD alone, about three times as hard and from another seed. In rev-vdW-DF2 its top was over 0.1 eV lower (about 14% of a typical barrier) in 24, and that much higher in 11. Only 10 of the lower ones were converged saddles that lead to the products, and those were at most 0.5 eV lower.", "As a test of the program alone, VASP made r²SCAN+rVV10 single points on the same structures for 1099 steps of smaller fragments without spin. Its barriers differed from our DFT code's by a mean 0.004 eV (0.6% of their mean size), and by at most 0.03."], "outcome": "The top is a saddle that was converged on DFT's forces, with a negative curvature along its mode. DFT relaxations from its two sides gave the structures before and after it. Those could stop at 0.05 eV/Å, so either may be a shelf and no true minimum.", "top_above_the_reactants_eV": {"rev-vdW-DF2": 1.41, "r²SCAN+rVV10": 1.33, "optB88-vdW": 1.59, "RPBE": 1.64, "range": "0.31 eV, 21% of their mean size (0.26 eV without RPBE)"}, "top_above_the_free_molecule_eV": {"rev-vdW-DF2": 0.29, "r²SCAN+rVV10": -0.03, "optB88-vdW": 0.53, "RPBE": 1.17, "range": "1.20 eV, 238% of their mean size (0.56 eV without RPBE)", "signs": "too near zero to tell"}, "reaction_energy_eV": {"rev-vdW-DF2": -0.51, "r²SCAN+rVV10": -0.75, "optB88-vdW": -0.36, "RPBE": -0.3, "range": "0.45 eV, 94% of their mean size (0.39 eV without RPBE)", "signs": "agree"}, "rates": {"about": "By transition-state theory, at kT/h over the highest in free energy of the top and the two sides, with no tunnelling, diffusion or count of equivalent paths. Where two fragments meet, a constant is per site, and is to be multiplied by both coverages. The adsorbate's atoms vibrate harmonically on a rigid slab, with imaginary modes and those under 50 cm⁻¹ raised to that, which understates the entropy of what is loosely bound.", "°C": [200, 300, 400], "forward": {"rev-vdW-DF2_zero_point_change_to_the_top_eV": -0.06, "rev-vdW-DF2_prefactor_over_the_top_at_300_°C_per_s": "2.8e+12", "log10_rate_constant_per_s": {"rev-vdW-DF2": [-2.0, 0.6, 2.4], "r²SCAN+rVV10": [-1.1, 1.3, 3.0], "optB88-vdW": [-3.9, -1.0, 1.0], "RPBE": [-4.4, -1.5, 0.6], "range": [3.3, 2.8, 2.4], "range_without_RPBE": [2.8, 2.3, 2.0]}}, "backward": {"rev-vdW-DF2_zero_point_change_to_the_top_eV": -0.04, "rev-vdW-DF2_prefactor_over_the_top_at_300_°C_per_s": "1.5e+13", "log10_rate_constant_per_s": {"rev-vdW-DF2": [-6.9, -3.3, -0.8], "r²SCAN+rVV10": [-8.6, -4.7, -2.0], "optB88-vdW": [-7.3, -3.6, -1.1], "RPBE": [-7.1, -3.5, -1.0], "range": [1.7, 1.4, 1.2], "range_without_RPBE": [1.7, 1.4, 1.2]}}, "from_the_gas": {"about": "Of an ideal gas that is trapped at every collision, and then either leaves or takes this step, on 15 sites a nm².", "collisions_per_site_and_s_at_10_Pa": [16000.0, 14000.0, 13000.0], "log10_chance_per_collision": {"rev-vdW-DF2": [-7.1, -6.5, -6.1], "r²SCAN+rVV10": [-3.7, -3.7, -3.7], "optB88-vdW": [-9.6, -8.6, -7.9], "RPBE": [-16.5, -14.3, -12.7], "range": [12.8, 10.6, 9.0], "range_without_RPBE": [5.9, 4.9, 4.2]}}}, "in_rev-vdW-DF2": {"apart": {"HCN*": "C to 1 Pt; N to 1 Pt", "CH*": "C to 3 Pt", "N*": "N to 3 Pt"}, "along_the_path": {"before": {"eV_against_the_top_on_the_structures_mesh": -1.32, "parting_C1–N3_Å": 1.3, "bonded": "C to 2 Pt; N to 2 Pt"}, "top": {"eV_against_the_top_on_the_structures_mesh": 0.0, "parting_C1–N3_Å": 1.8, "bonded": "C to 3 Pt; N to 3 Pt"}, "after": {"eV_against_the_top_on_the_structures_mesh": -0.34, "parting_C1–N3_Å": 2.34, "bonded": "C to 3 Pt; N to 3 Pt"}}, "at_the_top": {"bonds_to_the_slab_Å": {"C1–Pt(s)": [2.0, 2.08, 2.08], "N3–Pt(s)": [1.96, 2.07, 2.07]}, "own_bonds_Å": {"C1–H2": 1.09, "C1–N3": 1.8}, "bader_charge_e": -0.61, "bader_charges_e": {"C1": -0.12, "H2": 0.13, "N3": -0.62}, "work_function_eV": {"clean": 5.95, "with_it": 5.69}, "d_band_centre_of_the_bonded_atoms_when_clean_eV": -2.18, "largest_move_of_a_slab_atom_Å": 0.26, "wavenumbers_cm-1": "389i 312 320 413 426 555 813 962 3052", "structure_Å": "C1 0.00 0.00 1.28; H2 0.03 0.08 2.37; N3 -0.71 -1.64 1.12; Pt(s) -1.77 -0.13 0.18; Pt(s) 1.12 -1.38 0.19; Pt(s) 0.64 1.47 0.08; Pt(s) -1.36 -3.15 0.05"}}, "notes": ["No barrier was sought between the gas and its adsorbed state."], "run_times": ["a search for a fragment's poses with the learned potential PET-MAD (79 atoms): 198 s on 16 vCPUs (Intel Xeon).", "a search for a step's saddles with the learned potential PET-MAD (79 atoms): 875 s on 16 vCPUs (Intel Xeon).", "rev-vdW-DF2 search for a saddle and its ends in our DFT code, with the learned potential PET-MAD choosing the steps (79 atoms): 753 s on 16 vCPUs (AMD EPYC).", "rev-vdW-DF2 relaxation of a slab in our DFT code (76 atoms): 85 s on 16 vCPUs (Intel Xeon).", "rev-vdW-DF2 single point on a slab in our DFT code, with a search for lower electronic states, 3 runs (76 to 79 atoms): 46 to 482 s each on 16 vCPUs (AMD EPYC, Intel Xeon).", "r²SCAN+rVV10 single point on a slab in our DFT code, with a search for lower electronic states, 2 runs (76 to 79 atoms): 208 to 233 s each on 16 vCPUs (AMD EPYC).", "optB88-vdW single point on a slab in our DFT code, with a search for lower electronic states, 2 runs (76 to 79 atoms): 71 to 78 s each on 16 vCPUs (AMD EPYC).", "RPBE single point on a slab in our DFT code, with a search for lower electronic states, 2 runs (76 to 79 atoms): 78 to 123 s each on 16 vCPUs (AMD EPYC).", "searches for saddles and their ends with a learned potential, and not DFT (79 atoms): 14 s on one shared H100.", "rev-vdW-DF2 force constants of an adsorbate by finite differences in our DFT code (79 atoms): 441 s on 16 vCPUs (Intel Xeon)."]}